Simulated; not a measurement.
{"formula": "YGaO3", "space_group": "P6_3cm", "property": "phonon spectrum", "method": {"name": "harmonic phonons by finite displacements in r²SCAN", "program": "The DFT code for the forces and phonopy 4.13 for the interpolation, with our own scripts for the force constants and sums", "known_error": "In our tests of r²SCAN on insulators without moments, the highest optical frequency at Γ, without any longitudinal shift, was typically 1.3% from the measured one (91 crystals) and the entropy at 298 K 1.2% (62), with nine in ten within about 6 and 4%, but one soft polar mode was 30% too low."}, "notes": ["The force constants are from frozen waves at 4 distinct wavevectors, on a superlattice that is at least 12 Å across.", "The LO–TO splitting is from Born charges and ε∞ found by perturbation theory with r²SCAN.", "The optical frequencies at Γ are without the shift of the longitudinal modes.", "The sums over the modes are given whether or not the crystal survives to each temperature, and leave out anharmonicity and thermal expansion.", "An instability between the calculated wavevectors could be missed, as could a weak one to a uniform strain.", "The Debye temperature is that of a Debye spectrum with the same mean frequency, and can lie far from the usual one, which rests on the sound waves.", "The dispersion's lines are in the reciprocal axes of the conventional cell, and run from Γ up to the wave that doubles the primitive cell. A point with * is interpolated, which is least sure for the lowest branches, and can make a real mode imaginary. At ζ = 0 the longitudinal modes have their shift for that direction.", "The remaining notes are on the crystal's structure and ground state.", "A real form can lie above another if it is made at high pressure or temperature. DFT can also misrank two forms, as r²SCAN puts rutile above anatase, and hcp Co above bcc.", "The gap in r²SCAN is typically 20 to 30% too narrow, by our tests."], "caution": "The crystal's structure or ground state is in some doubt; see the notes after the results.", "structure": {"cell": {"a": 6.052, "c": 11.622}, "sites": [["Y", "2a", 0, 0, 0], ["Y", "4b", "1/3", "2/3", 0.0409], ["Ga", "6c", 0.3343, 0, 0.2743], ["O", "2a", 0, 0, 0.2957], ["O", "4b", "1/3", "2/3", 0.2566], ["O", "6c", 0.3071, 0, 0.1124], ["O", "6c", 0.3591, 0, 0.4353]], "relaxed_in": "r²SCAN", "starting_structure": "a calculated one from the Materials Project"}, "values": {"has_imaginary_modes": false, "highest_frequency_cm-1": 729, "optical_frequencies_at_gamma_cm-1": [102, 102, 105, 113, 115, 115, 125, 144, 144, 155, 174, 174, 175, 175, 200, 204, 204, 204, 206, 206, 228, 228, 230, 231, 231, 244, 252, 256, 257, 262, 286, 286, 287, 287, 302, 304, 315, 315, 319, 319, 332, 334, 334, 349, 349, 351, 351, 357, 357, 372, 372, 395, 396, 402, 402, 408, 408, 410, 413, 413, 441, 441, 442, 459, 459, 462, 485, 506, 509, 509, 509, 509, 520, 532, 540, 599, 601, 601, 602, 602, 620, 620, 621, 621, 663, 678, 721], "highest_longitudinal_frequency_at_gamma_cm-1": 729, "frequencies_at_zone_boundary_cm-1": {"A": [61, 61, 61, 61, 106, 106, 109, 109, 136, 136, 136, 136, 142, 142, 174, 174, 174, 174, 206, 206, 206, 206, 233, 233, 233, 233, 241, 241, 249, 249, 275, 275, 279, 279, 281, 281, 281, 281, 314, 314, 323, 323, 323, 323, 340, 340, 340, 340, 346, 346, 346, 346, 389, 389, 389, 389, 414, 414, 414, 414, 421, 421, 427, 427, 452, 452, 452, 452, 485, 485, 508, 508, 508, 508, 527, 527, 531, 531, 602, 602, 602, 602, 621, 621, 621, 621, 670, 670, 725, 725], "M": [107, 109, 109, 113, 118, 119, 126, 131, 137, 137, 143, 145, 154, 157, 158, 163, 165, 169, 169, 170, 183, 184, 206, 220, 221, 222, 230, 238, 238, 239, 252, 261, 261, 272, 286, 296, 303, 306, 311, 313, 318, 318, 322, 326, 327, 328, 333, 340, 351, 358, 359, 381, 381, 388, 390, 390, 399, 403, 405, 406, 427, 431, 437, 440, 460, 463, 471, 472, 472, 477, 480, 480, 517, 523, 528, 539, 558, 564, 599, 600, 608, 615, 625, 628, 630, 643, 643, 644, 661, 665], "L": [107, 107, 111, 111, 120, 120, 123, 123, 133, 133, 136, 136, 163, 163, 163, 163, 166, 166, 186, 186, 196, 196, 208, 208, 211, 211, 218, 218, 252, 252, 253, 253, 266, 266, 292, 292, 306, 306, 309, 309, 322, 322, 324, 324, 331, 331, 340, 340, 365, 365, 368, 368, 386, 386, 387, 387, 396, 396, 397, 397, 433, 433, 436, 436, 460, 460, 470, 470, 471, 471, 480, 480, 525, 525, 533, 533, 544, 544, 611, 611, 622, 622, 625, 625, 638, 638, 650, 650, 653, 653]}, "dispersion_cm-1": {"(ζ, 0, 0)": {"ζ = 0": [0, 0, 0, 102, 102, 105, 113, 115, 115, 125, 144, 144, 155, 174, 174, 175, 175, 200, 204, 204, 204, 206, 206, 228, 228, 230, 231, 231, 244, 252, 256, 257, 262, 286, 286, 287, 287, 302, 304, 315, 315, 319, 319, 332, 334, 349, 349, 351, 351, 357, 357, 372, 372, 395, 396, 400, 402, 408, 408, 410, 412, 413, 440, 441, 442, 459, 459, 462, 485, 506, 509, 509, 509, 509, 520, 532, 540, 591, 599, 601, 602, 602, 616, 620, 620, 621, 621, 663, 678, 721], "ζ = 1/4*": [56, 67, 100, 110, 110, 115, 118, 121, 126, 144, 146, 148, 149, 150, 162, 162, 175, 183, 190, 192, 194, 202, 209, 214, 219, 226, 237, 242, 244, 245, 248, 256, 262, 268, 287, 291, 299, 305, 310, 313, 317, 320, 326, 327, 332, 333, 337, 339, 347, 361, 364, 368, 376, 385, 397, 400, 403, 405, 409, 419, 424, 429, 433, 436, 444, 455, 463, 464, 489, 490, 497, 499, 509, 519, 531, 536, 539, 582, 599, 602, 604, 615, 618, 623, 624, 625, 629, 658, 667, 701], "ζ = 1/2": [107, 109, 109, 113, 118, 119, 126, 131, 137, 137, 143, 145, 154, 157, 158, 163, 165, 169, 169, 170, 183, 184, 206, 220, 221, 222, 230, 238, 238, 239, 252, 261, 261, 272, 286, 296, 303, 306, 311, 313, 318, 318, 322, 326, 327, 328, 333, 340, 351, 358, 359, 381, 381, 388, 390, 390, 399, 403, 405, 406, 427, 431, 437, 440, 460, 463, 471, 472, 472, 477, 480, 480, 517, 523, 528, 539, 558, 564, 599, 600, 608, 615, 625, 628, 630, 643, 643, 644, 661, 665]}, "(ζ, ζ, 0)": {"ζ = 0": [0, 0, 0, 102, 102, 105, 113, 115, 115, 125, 144, 144, 155, 174, 174, 175, 175, 200, 204, 204, 204, 206, 206, 228, 228, 230, 231, 231, 244, 252, 256, 257, 262, 286, 286, 287, 287, 302, 304, 315, 315, 319, 319, 332, 334, 349, 349, 351, 351, 357, 357, 372, 372, 395, 396, 400, 402, 408, 408, 410, 412, 413, 440, 441, 442, 459, 459, 462, 485, 506, 509, 509, 509, 509, 520, 532, 540, 591, 599, 601, 602, 602, 616, 620, 620, 621, 621, 663, 678, 721], "ζ = 1/3*": [103, 109, 109, 117, 117, 123, 123, 128, 135, 138, 143, 143, 154, 154, 154, 162, 163, 163, 175, 175, 182, 197, 202, 202, 228, 228, 228, 236, 236, 259, 262, 262, 274, 274, 276, 296, 304, 304, 312, 312, 314, 315, 319, 319, 332, 336, 336, 345, 345, 356, 358, 373, 382, 382, 391, 397, 397, 397, 403, 403, 430, 430, 450, 451, 451, 462, 462, 467, 471, 471, 473, 476, 525, 525, 539, 547, 547, 549, 599, 599, 605, 628, 628, 628, 639, 640, 640, 652, 652, 655], "ζ = 1/2": [107, 109, 109, 113, 118, 119, 126, 131, 137, 137, 143, 145, 154, 157, 158, 163, 165, 169, 169, 170, 183, 184, 206, 220, 221, 222, 230, 238, 238, 239, 252, 261, 261, 272, 286, 296, 303, 306, 311, 313, 318, 318, 322, 326, 327, 328, 333, 340, 351, 358, 359, 381, 381, 388, 390, 390, 399, 403, 405, 406, 427, 431, 437, 440, 460, 463, 471, 472, 472, 477, 480, 480, 517, 523, 528, 539, 558, 564, 599, 600, 608, 615, 625, 628, 630, 643, 643, 644, 661, 665]}, "(0, 0, ζ)": {"ζ = 0": [0, 0, 0, 102, 102, 105, 113, 115, 115, 125, 144, 144, 159, 174, 174, 175, 175, 200, 204, 204, 204, 206, 206, 228, 228, 231, 231, 236, 244, 252, 256, 262, 276, 286, 286, 287, 287, 304, 315, 315, 319, 319, 320, 332, 334, 334, 349, 349, 351, 351, 357, 357, 372, 372, 395, 396, 402, 402, 408, 408, 413, 413, 441, 441, 442, 451, 459, 459, 485, 488, 509, 509, 509, 509, 518, 520, 532, 540, 601, 601, 602, 602, 620, 620, 621, 621, 662, 678, 721, 729], "ζ = 1/4*": [31, 31, 54, 86, 86, 106, 112, 126, 126, 128, 142, 142, 153, 159, 174, 174, 175, 175, 205, 205, 206, 206, 230, 230, 232, 232, 234, 238, 246, 252, 260, 267, 279, 283, 283, 284, 284, 296, 316, 318, 318, 322, 322, 325, 336, 336, 346, 346, 348, 348, 353, 353, 378, 378, 398, 398, 403, 407, 411, 411, 414, 414, 436, 444, 445, 445, 457, 457, 485, 486, 508, 508, 509, 509, 522, 523, 531, 537, 602, 602, 602, 602, 620, 620, 621, 621, 664, 675, 723, 728], "ζ = 1/2": [61, 61, 61, 61, 106, 106, 109, 109, 136, 136, 136, 136, 142, 142, 174, 174, 174, 174, 206, 206, 206, 206, 233, 233, 233, 233, 241, 241, 249, 249, 275, 275, 279, 279, 281, 281, 281, 281, 314, 314, 323, 323, 323, 323, 340, 340, 340, 340, 346, 346, 346, 346, 389, 389, 389, 389, 414, 414, 414, 414, 421, 421, 427, 427, 452, 452, 452, 452, 485, 485, 508, 508, 508, 508, 527, 527, 531, 531, 602, 602, 602, 602, 621, 621, 621, 621, 670, 670, 725, 725]}}, "density_of_states": {"bin_width_cm-1": 40, "percent_of_modes": [0, 1, 6, 9, 8, 8, 6, 8, 9, 8, 7, 7, 4, 6, 1, 9, 4, 1, 0]}, "mean_frequency_cm-1": 348, "mean_frequency_by_element_cm-1": {"Y": 204, "Ga": 227, "O": 437}, "debye_temperature_of_the_mean_frequency_K": 668, "widest_gap_cm-1": 8, "branch_groups": [{"branches": 78, "range_cm-1": [0, 591], "kinetic_energy_percent": {"O": 55, "Y": 23, "Ga": 22}}, {"branches": 12, "range_cm-1": [599, 729], "kinetic_energy_percent": {"O": 92}}], "zero_point_energy_meV_per_atom": 64.8, "vibrational_free_energy_meV_per_atom": {"50 K": 65, "100 K": 64, "200 K": 56, "298 K": 40, "600 K": -43, "1000 K": -210}, "vibrational_entropy_J_per_K_mol_atoms": {"50 K": 0.8, "100 K": 3.8, "200 K": 11.5, "298 K": 18.5, "600 K": 33.6, "1000 K": 45.8}, "isochoric_heat_capacity_J_per_K_mol_atoms": {"50 K": 2.1, "100 K": 7.2, "200 K": 15.3, "298 K": 19.4, "600 K": 23.3, "1000 K": 24.3}, "isochoric_specific_heat_at_298_K_J_per_g_K": 0.469, "mean_on_site_force_constant_N_per_m": {"Y": 266, "Ga": 271, "O": 197}, "rms_displacement_along_one_axis_at_298_K_Å": {"Y": 0.061, "Ga": 0.064, "O": 0.071}, "rms_displacement_along_one_axis_at_0_K_Å": {"Y": 0.034, "Ga": 0.036, "O": 0.053}, "rms_displacement_by_axis_at_298_K_Å": {"Y": {"c": 0.069, "perpendicular to c": 0.057}, "Ga": {"c": 0.053, "perpendicular to c": 0.069}, "O": {"c": 0.067, "perpendicular to c": 0.073}}}, "ground_state": {"method": "r²SCAN", "program": "dft", "energy_above_hull_meV_per_atom": 38, "magnetic_order": "none"}, "notes_on_the_results": {"notes": ["The zone's boundary is listed only where a wave doubles the cell. The softest mode there has 46% of its kinetic energy on Y, 34% on Ga and 20% on O, and moves the atoms mostly perpendicular to c.", "The remaining notes are on the crystal's structure and ground state.", "Another structure of this formula, one built by analogy in space group Pnma, lies 7 meV per atom below the crystal."]}, "run_times": {"this_property": ["r²SCAN single point (30 atoms, 32 k-points): 21 s on 4 vCPUs (AMD EPYC).", "r²SCAN single point, 80 runs: from 9 s (30 atoms, 32 k-points) to 30 s (60 atoms, 16 k-points) on 16 vCPUs (AMD EPYC), summing to 26 min.", "r²SCAN DFPT permittivity and Born charges with their ground state (30 atoms, 32 k-points, further k-points of its own for the field's response): 99 s on 4 vCPUs (Intel Xeon 6975P-C).", "phonopy, phonon spectrum and thermal properties from given force constants (30 atoms): 5 s on 4 vCPUs (AMD EPYC).", "phonopy, phonon density of states from given force constants (30 atoms): 3 s on 4 vCPUs (AMD EPYC).", "phonopy, phonon dispersion from given force constants (30 atoms): 2 s on 4 vCPUs (AMD EPYC).", "Together these used 7.1 vCPU-hours."]}}